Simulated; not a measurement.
{"formula": "Sr3GeN3", "space_group": "R-3", "property": "electronic permittivity and Born charges", "method": {"name": "HSE06 perturbation theory, with the ions held, on the structure from r²SCAN", "program": "dft", "known_error": "In our tests of HSE06 on 19 crystals without moments, the electronic permittivity was typically 2% from the measured one, and at worst 35% too low."}, "notes": ["The indices and the reflectance, at normal incidence, hold well below the gap and above the vibrations, and the polarisability is by Clausius and Mossotti's relation. A single permittivity is a mean over directions, and the single index and the reflectance follow from the mean electronic permittivity. The principal indices are listed lowest first, and the birefringence is their spread.", "Tensors have x along a and y in the plane of a and b, and a Born tensor is that of the atom at its site's listed position, with a row for each direction of the field.", "The structure's stability wasn't tested in HSE06."], "caution": "Some of these results are doubtful; see the notes after them.", "values": {"electronic_permittivity": 5.99, "refractive_index": 2.45, "principal_refractive_indices": [2.303, 2.303, 2.715], "birefringence": 0.412, "reflectance_below_the_gap": 0.176, "electronic_polarisability_Å3_per_formula_unit": 19.8, "electronic_permittivity_tensor": [[5.3, 0, 0], [0, 5.3, 0], [0, 0, 7.37]], "born_charges_e": [{"site": "Sr", "mean": 2.32, "tensor": [[2.16, 0.09, 0.59], [0.09, 2.5, -0.44], [0.38, -0.45, 2.3]]}, {"site": "Ge", "mean": 2.09, "tensor": [[2.19, 0.07, 0], [-0.07, 2.19, 0], [0, 0, 1.9]]}, {"site": "N", "mean": -3.02, "tensor": [[-2.87, 0.34, 0.25], [0.38, -3.25, -0.73], [0.09, -0.42, -2.94]]}]}, "structure": {"cell": {"a": 9.677, "c": 9.803}, "sites": [["Sr", "18f", 0.0504, 0.2801, 0.1723], ["Ge", "6c", 0, 0, 0.3698], ["N", "18f", 0.0408, 0.2051, 0.6927]], "relaxed_in": "r²SCAN", "starting_structure": "a calculated one from the Open Quantum Materials Database"}, "ground_state": {"method": "r²SCAN", "program": "dft", "energy_above_hull_meV_per_atom": 0, "magnetic_order": "none"}, "notes_on_the_results": {"notes": ["Where the gap without exact exchange is narrow or closed, as it is here, HSE06's electronic permittivity can be far off.", "The remaining notes are on the crystal's structure and ground state.", "In r²SCAN, a gap as narrow as this crystal's is often half the real one, or less."]}, "run_times": {"this_property": ["HSE06 single point (14 atoms, 54 k-points): 23 s on 16 vCPUs (AMD EPYC).", "HSE06 DFPT permittivity and Born charges with their ground state (14 atoms, 54 k-points, further k-points of its own for the field's response): 1.9 min on 32 vCPUs (AMD EPYC).", "Together these used 67 vCPU-minutes."]}}